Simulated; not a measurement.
{"formula": "RbH2PO2", "space_group": "Pnma", "property": "spin–orbit splittings at the band edges", "method": {"name": "r²SCAN with spin–orbit coupling", "program": "dft", "known_error": "In our tests on 11 semiconductors with no atom heavier than tellurium, r²SCAN's split-off energies were typically 5% under the measured ones (in Carrier and Wei, arXiv:cond-mat/0403409), while its gaps are usually too narrow, and its spin splittings have had only one test against measurement (Sakano et al., arXiv:1205.3005)."}, "notes": ["The bands, and so the gap, were made self-consistent with spin–orbit coupling, with no atom moved.", "The crystal has an inversion, which with time reversal keeps every level twofold, so no band's spins are split.", "Coordinates of k are in the reciprocal axes of the conventional cell.", "The remaining notes are on the crystal's structure and ground state.", "The gap in r²SCAN is typically 20 to 30% too narrow, by our tests."], "values": {"r²SCAN_gap_without_the_coupling_eV": 5.78, "r²SCAN_gap_with_the_coupling_eV": 5.78, "valence_top_at": "zone-boundary point k = (0, 0.5, 0.5)", "conduction_bottom_at": "near k = (0, 0, 0.38)", "valence_spin_splitting_meV": 0, "valence_spin_splitting_coefficient_α_eV_Å": 0, "conduction_spin_splitting_meV": 0, "conduction_spin_splitting_coefficient_α_eV_Å": 0}, "structure": {"cell": {"a": 7.887, "b": 6.444, "c": 7.528}, "sites": [["Rb", "4c", 0.1293, 0.25, 0.1394], ["H", "4c", -0.0177, 0.25, 0.5547], ["H", "4c", 0.2613, 0.25, 0.5509], ["P", "4c", 0.1232, 0.25, 0.6725], ["O", "8d", 0.1251, 0.0492, 0.7746]], "relaxed_in": "r²SCAN", "starting_structure": "a measured one from the Crystallography Open Database"}, "ground_state": {"method": "r²SCAN", "program": "dft", "energy_above_hull_meV_per_atom": 37, "magnetic_order": "none"}, "notes_on_the_results": {"notes": ["Without the coupling, neither edge is a threefold level that lies clear of the other bands, so no split-off energy is given."]}, "run_times": {"this_property": ["r²SCAN+SOC single point with band energies (24 atoms, 36 k-points, with a search for the band edges over many further k-points): 13 s on 16 vCPUs (AMD EPYC)."]}}